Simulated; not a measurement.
{"title": "The resistivity that dilute Mg adds to TiSi2", "method": "Plane-wave PAW DFT in our DFT code, at 570 eV with a Fermi–Dirac smearing of 0.1 eV. In a small cell of 96 sites, r²SCAN relaxed each defect from one or more shaken starts with no symmetry, and the lowest end was searched for lower electronic and magnetic states in each functional but LAK, which is run without spin, and only where r²SCAN finds no moment. A moment that gains under 0.01 eV is dropped. That form, and up to two within 0.2 eV of it, were then relaxed with their symmetry held in a large cell of 192 sites at the crystal's own lattice, which chose between them. The resistivity is that of a lone defect in the infinite metal, to all orders in the large cell's self-consistent potential (on 3×3×3 k-points), and is averaged over its equivalent sites and orientations. One at.% is one defect for each 100 of the crystal's atoms. PBEsol, RPBE and LAK take the same structure, scaled to their own volume of the crystal. It's the cold, dilute limit, with no phonons, clusters or Kondo effect, and with no spin–orbit coupling unless that is named.", "our tests": "In our r²SCAN tests on about ten symmetric defects in six good metals, a denser mesh or a smearing of 0.04 eV changed the resistivity by at most 2%, and a cell of half the size by at most 4% (or 5% for one very weak scatterer). On 28 impurities' places, about twice as many fresh starts of the same kinds found nothing lower by more than about 0.01 eV, but other kinds of start often did. The functionals' spread is no bound on the error. Where H, B, C, N, O, F, P, S, Cl or Ar stands for a host atom, it was also searched from farther off that site. That found a lower form or pair at about one site in five, as their records say. Other guests had that search only in a few roomy hosts. About 600 of the searched sites also had a wider search in VASP, which led to a still lower form or pair at about 4% of them, so some of the rest probably have one too.", "lab check": "This method passed its lab check on elemental metals. The main method differed from the measured residual resistivities of 67 solutes and vacancies, in 12 elemental metals, by 30% on average, where our limit for passing is 35%. The 6 vacancies were off by a factor of 1.6 on average (5 too high), and the 12 solutes in cobalt by a factor of 1.6 on average (11 too low). The worst was a magnetic solute, too low by a factor of 4.9 in r²SCAN, but within a quarter in three other functionals. The main method differed from 6 less certain values, among them Ru's only two, by a factor of 2.3 on average. We found no measurement for Rh, Ir or a compound.", "host": {"formula": "TiSi2", "structure": "C54", "space group": "Fddd (70)", "a, b and c in r²SCAN, Å": [4.779, 8.229, 8.523]}, "defects": [{"defect": "Mg on the Ti site", "the added resistivity in the dilute limit, in µΩ·cm per at.%, as a mean over directions": {"r²SCAN": 29.8, "PBEsol": 31.0, "RPBE": 30.0, "LAK": 28.9}, "the methods' range, as % of their mean": 7, "that resistivity along each axis, in r²SCAN": {"a": 31.6, "b": 27.5, "c": 30.3}, "that resistivity from the small cell, in r²SCAN": {"relaxed": 29.6, "with the host's atoms left on their sites": 21.7}, "the relaxed defect, in r²SCAN": {"nearest atoms' distances from it, Å (and those of their sites in the perfect crystal)": ["4 Si at 2.63 (2.55)", "4 Si at 2.83 (2.74)", "2 Si at 2.89 (2.78)", "4 Ti at 3.20 (3.19)"], "largest move of a host atom, Å": 0.11, "swelling of the crystal at a fixed number of sites, Å³, from the stress": 5.8, "Bader charge, e": 1.63, "host atoms' median Bader charges, e": {"Ti": 1.25, "Si": -0.62}}, "search": {"starts": 1}}, {"defect": "Mg on the Si site", "the added resistivity in the dilute limit, in µΩ·cm per at.%, as a mean over directions": {"r²SCAN": 13.3, "PBEsol": 13.2, "RPBE": 13.4, "LAK": 13.1}, "the methods' range, as % of their mean": 2, "that resistivity along each axis, in r²SCAN": {"a": 12.7, "b": 13.4, "c": 13.8}, "that resistivity from the small cell, in r²SCAN": {"relaxed": 13.0, "with the host's atoms left on their sites": 10.2}, "the relaxed defect, in r²SCAN": {"nearest atoms' distances from it, Å (and those of their sites in the perfect crystal)": ["2 Si at 2.61 (2.53)", "2 Ti at 2.66 (2.54)", "2 Si at 2.74 (2.78)", "1 Si at 2.75 (2.70)", "2 Ti at 2.82 (2.75)", "1 Ti at 2.85 (2.75)", "2 Si at 3.11 (3.18)", "2 Si at 3.12 (3.21)"], "largest move of a host atom, Å": 0.12, "swelling of the crystal at a fixed number of sites, Å³, from the stress": 8.5, "Bader charge, e": 1.54, "host atoms' median Bader charges, e": {"Ti": 1.25, "Si": -0.63}}, "search": {"starts": 1}}], "where it sits": {"about": "Each place's energy over the lowest one's, in eV, with any host atom that it replaces returned to the crystal. Vibrations are left out, and this doesn't say how much dissolves. The energies depend on the host's chemical potentials, and are given at the two outer bounds, where one of its own point defects costs nothing. A compound that forms a second phase first can stop an eV or more short of either. A functional is left out if those defects lack it, or if in it they would form by themselves. A place that is lowest at both bounds is lowest at any composition, and otherwise these don't settle it.", "at the bound that is rich in Ti": {"on the Ti site": {"r²SCAN": 2.24, "PBEsol": 2.21, "RPBE": 2.1}, "on the Si site": {"r²SCAN": 0.0, "PBEsol": 0.0, "RPBE": 0.0}}, "at the bound that is rich in Si": {"on the Ti site": {"r²SCAN": 0.0, "PBEsol": 0.0, "RPBE": 0.0}, "on the Si site": {"r²SCAN": 3.25, "PBEsol": 3.09, "RPBE": 2.95}}, "halfway between those": {"on the Ti site": {"r²SCAN": 0.0, "PBEsol": 0.0, "RPBE": 0.0}, "on the Si site": {"r²SCAN": 0.51, "PBEsol": 0.44, "RPBE": 0.43}}}, "series": ["The resistivity of Mg in place of an atom in conductors for wiring", "The resistivity of foreign atoms on the Ti site of TiSi2", "The resistivity of foreign atoms on the Si site of TiSi2"], "structures, in r²SCAN": {"crystal": {"primitive vectors, Å": [[2.3894, 4.1146, 0.0], [-2.3894, 4.1146, 0.0], [2.3894, 0.0, 4.2614]], "atoms, Å": ["Ti 1.1947 6.172 2.1307", "Ti 0 4.1146 0", "Si 1.1947 0.7206 2.1307", "Si 1.1947 3.394 2.1307", "Si 0 1.3367 0", "Si 0 6.8926 0"], "supercell, in primitive vectors": [[2, 0, 2], [-4, 2, 2], [2, -4, -2]]}, "Mg on the Ti site": {"place in the crystal, Å": [1.195, 6.172, 2.131], "nearest atoms, from there": ["Mg 0 0 0", "Si 1.217 -0.764 -2.202", "Si -1.217 0.764 -2.202", "Si 1.217 0.764 2.202", "Si -1.217 -0.764 2.202", "Si 2.467 -1.397 0.027", "Si 2.467 1.397 -0.027", "Si -2.467 -1.397 -0.027", "Si -2.467 1.397 0.027", "Si 0 2.885 0", "Si 0 -2.885 0", "Ti 1.187 2.065 -2.138", "Ti -1.187 -2.065 -2.138", "Ti 1.187 -2.065 2.138", "Ti -1.187 2.065 2.138", "Si -1.204 3.388 -2.126", "Si 1.204 3.388 2.126", "Si -1.204 -3.388 2.126", "Si 1.204 -3.388 -2.126", "Si -3.595 -0.709 -2.148", "Si -3.595 0.709 2.148", "Si 3.595 0.709 -2.148", "Si 3.595 -0.709 2.148", "Si -0.003 -1.326 -4.285", "Si 0.003 1.326 -4.285", "Si 0.003 -1.326 4.285", "Si -0.003 1.326 4.285"]}, "Mg on the Si site": {"place in the crystal, Å": [1.195, 0.721, 2.131], "nearest atoms, from there": ["Mg 0 -0.024 0", "Si -1.237 0.641 -2.194", "Si 1.237 0.641 2.194", "Ti -1.242 -0.752 2.231", "Ti 1.242 -0.752 -2.231", "Si 0 2.726 0", "Si 2.358 -1.418 -0.027", "Si -2.358 -1.418 0.027", "Ti 2.454 1.374 0.01", "Ti -2.454 1.374 -0.01", "Ti 0 -2.877 0", "Si -1.159 1.979 2.097", "Si 1.159 1.979 -2.097", "Si -1.16 -2.01 -2.098", "Si 1.16 -2.01 2.098", "Ti -1.204 3.398 -2.134", "Ti 1.204 3.398 2.134", "Si -3.594 0.605 2.143", "Si 3.594 0.605 -2.143", "Ti 3.591 -0.727 2.127", "Ti -3.591 -0.727 -2.127", "Si -1.207 -3.513 2.143", "Si 1.207 -3.513 -2.143", "Ti -0.002 1.344 4.286", "Ti 0.002 1.344 -4.286", "Si 0.008 -1.435 4.291", "Si -0.008 -1.435 -4.291"]}}, "run_times": ["r²SCAN relaxation of the perfect crystal in our DFT code (6 atoms): 26 s on 8 vCPUs (AMD EPYC).", "r²SCAN relaxations from several starts, without symmetry, in our DFT code, 2 runs (96 atoms): 568 to 588 s each on 16 vCPUs (AMD EPYC, Intel Xeon 6975P-C).", "r²SCAN search for lower electronic states in our DFT code, 2 runs (96 atoms): 365 to 375 s each on 16 vCPUs (AMD EPYC).", "PBEsol stresses of the perfect crystal, for its volume, in our DFT code (6 atoms): 46 s on 8 vCPUs (AMD EPYC).", "PBEsol search for lower electronic states in our DFT code, 2 runs (96 atoms): 180 to 201 s each on 16 vCPUs (AMD EPYC).", "RPBE stresses of the perfect crystal, for its volume, in our DFT code (6 atoms): 32 s on 8 vCPUs (AMD EPYC).", "RPBE search for lower electronic states in our DFT code, 2 runs (96 atoms): 161 to 455 s each on 16 vCPUs (AMD EPYC, Intel Xeon).", "r²SCAN relaxation in our DFT code, 2 runs (192 atoms): 382 to 584 s each on 16 vCPUs (Intel Xeon, Intel Xeon 6975P-C).", "r²SCAN residual resistivity in our DFT code, 6 runs (96 to 192 atoms): 103 to 525 s each on 16 vCPUs (AMD EPYC, Intel Xeon 6975P-C).", "PBEsol residual resistivity in our DFT code, 2 runs (192 atoms): 225 to 513 s each on 16 vCPUs (AMD EPYC, Intel Xeon 6975P-C).", "RPBE residual resistivity in our DFT code, 2 runs (192 atoms): 498 to 657 s each on 16 vCPUs (Intel Xeon, Intel Xeon 6975P-C).", "LAK stresses of the perfect crystal, for its volume, in our DFT code (6 atoms): 49 s on 8 vCPUs (AMD EPYC).", "LAK residual resistivity in our DFT code, 2 runs (192 atoms): 233 to 898 s each on 16 vCPUs (AMD EPYC, Intel Xeon Platinum 8488C).", "r²SCAN single point on the perfect supercell in our DFT code, 2 runs (96 to 192 atoms): 23 to 41 s each on 16 vCPUs (AMD EPYC).", "PBEsol single point on the perfect supercell in our DFT code (192 atoms): 27 s on 16 vCPUs (AMD EPYC).", "RPBE single point on the perfect supercell in our DFT code (192 atoms): 26 s on 16 vCPUs (AMD EPYC).", "r²SCAN stresses of the perfect crystal, for its volume, in our DFT code (6 atoms): 47 s on 8 vCPUs (AMD EPYC)."]}